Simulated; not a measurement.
{"formula": "Ra2LaCu2CoO7", "space_group": "Pmmm", "property": "magnetic ground state among collinear orders", "method": {"name": "r²SCAN+U (U = 3 eV on Cu and 2.3 eV on Co)", "program": "dft", "known_error": "On oxides and halides with a U in our tests, it told rightly whether a magnet has a net moment or is an antiferromagnet in 158 of 184, missed measured ordered moments by 0.3 μB on average, and gave an order to 10 of 11 that really have none."}, "notes": ["The moments are spins alone, and a site's is that within a sphere whose radius is about 0.4 of its atom's shortest bond.", "A label such as O4 counts that element's sites, in the structure's order.", "The values with spin–orbit coupling rest on a further run, with no atom moved and the spins started along c. All the others leave it out.", "One compound that might be among its lowest competing phases, Ra₈Co₇O₂₁ (structure by analogy, space group Fdd2, with 72 atoms in its primitive cell), went uncalculated, so the energy above the hull may be too low.", "Nearly all the compounds of Ra from which the hull is built are copies of like elements' compounds, so a missing competing phase is likelier than usual.", "In our tests on ten oxides and oxychlorides of divalent Cu, the gap in r²SCAN with a U missed measured ones by 0.4 eV on average, and was from 1.0 too narrow to 0.4 too wide.", "Where Cu is beyond divalent, the gap and the moments can be false: r²SCAN with a U gave both to LaCuO₃, whose films are paramagnetic metals (Wang et al., arXiv:2504.07369, 2025)."], "caution": "Some of these results are doubtful; see the notes after them.", "structure": {"cell": {"a": 3.965, "b": 3.936, "c": 12.092}, "sites": [["Ra", "2q", 0, 0, 0.3168], ["La", "1a", 0, 0, 0], ["Cu", "2t", 0.5, 0.5, 0.1457], ["Co", "1h", 0.5, 0.5, 0.5], ["O", "1d", 0.5, 0, 0.5], ["O", "2r", 0, 0.5, 0.1305], ["O", "2s", 0.5, 0, 0.1285], ["O", "2t", 0.5, 0.5, 0.3519]], "relaxed_in": "r²SCAN+U (U = 3 eV on Cu and 2.3 eV on Co)", "starting_structure": "a guess, made by putting other elements into another crystal's structure, with its cell estimated from like compounds, by learned potentials and a fit to DFT's volumes"}, "values": {"magnetic_order": "antiferromagnetic", "kind_of_order_is_decided_in_this_method": true, "net_moment_μB_per_formula_unit": 0.0, "site_moments_μB": {"Cu": [0.58, -0.58], "Co": [1.7, -1.7], "O4": [0.08, -0.08]}, "with_spin_orbit": {"sizes_of_spin_moments_μB": {"Cu": 0.58, "Co": 1.7}}, "without_it_on_the_same_k_points": {"sizes_of_spin_moments_μB": {"Cu": 0.58, "Co": 1.7}}, "list_of_orders": [{"order": "the ground state's order (spins opposed in all of the Cu–Cu pairs at 3.63 Å, all of the other Co–Co pairs at 3.96 Å, all of the Cu–Cu pairs at 3.96 Å, all of the bridged Co–Co pairs at 3.96 Å and all of the Co–Cu pairs at 4.22 Å)", "energy_meV_per_magnetic_atom": -81}, {"order": "spins opposed in all of the Cu–Cu pairs at 3.63 Å, all of the other Co–Co pairs at 3.96 Å, all of the Cu–Cu pairs at 3.96 Å, all of the bridged Co–Co pairs at 3.96 Å and none of the Co–Cu pairs at 4.22 Å", "energy_meV_per_magnetic_atom": -78}, {"order": "spins opposed in none of the Cu–Cu pairs at 3.63 Å, all of the other Co–Co pairs at 3.96 Å, all of the Cu–Cu pairs at 3.96 Å, all of the bridged Co–Co pairs at 3.96 Å and all of the Co–Cu pairs at 4.22 Å", "energy_meV_per_magnetic_atom": -77}, {"order": "Co opposed to Cu (spins opposed in none of the Cu–Cu pairs at 3.63 Å, none of the other Co–Co pairs at 3.96 Å, none of the Cu–Cu pairs at 3.96 Å, none of the bridged Co–Co pairs at 3.96 Å and all of the Co–Cu pairs at 4.22 Å)", "energy_meV_per_magnetic_atom": -2.2}, {"order": "parallel spins", "energy_meV_per_magnetic_atom": 0}]}, "ground_state": {"method": "r²SCAN+U", "program": "dft", "energy_above_hull_meV_per_atom": 29}, "notes_on_the_results": {"notes": ["By their coarse meshes of k-points, the list's energies can be several meV off.", "Spins are opposed in all of the Cu–Cu pairs at 3.52 Å and in all of the Co–Co pairs at 3.94 Å. The pairs that O bridges at over 140° are Co–O–Co at 3.94 Å (180°), all opposed; Cu–O–Cu at 3.94 Å (168°) and 3.97 Å (169°), all opposed; and Co–O–Cu at 4.28 Å (180°), all opposed.", "This is the lowest state found from 18 collinear starts. The list's distances and energies, per Cu or Co atom, are from rougher runs with fewer k-points, on the structure relaxed from parallel spins. With the two compared states relaxed and with the full k-points, this state lies 90 meV per Cu or Co atom below parallel spins. The list leaves out further states, from −73 up. In the list, the states at −2.2 and 0 are metals.", "The electrons with a U may settle in several states, and this is the lowest that a search found in this cell. The orbitals with a U have less symmetry than the starting structure, and the atoms were free to follow. A run that starts from free atoms' orbitals, with high parallel spins, ends instead in a metal. Before DFT's relaxation, which may have begun from a structure that a learned potential had relaxed, that lies 3 meV per atom above the lowest state that a search of the orbitals finds."]}}